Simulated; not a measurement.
{"material": "BePd on GaN(10-10)", "family": "contacts to nitride semiconductors", "design": {"semiconductor": "GaN", "face": "(10-10)", "contact": "BePd"}, "name": "BePd on GaN(10-10)", "semiconductor": "GaN", "semiconductor_face": "(10-10)", "contact": "BePd", "contact_structure": "relaxed from COD 9008808", "contact_space_group": "Pm-3m", "spin": "none, so any magnetic order is left out", "terminating_element": null, "segregated_element": null, "method": "Periodic cells of alternating semiconductor and contact, each with two interfaces and its own orientation of the contact, which takes the strain. The learned potential PET-MAD chose each cell's endings and arrangement. Our DFT code then relaxed all but the semiconductor's middle in r²SCAN (PAW, 480 eV). A barrier joins r²SCAN's Fermi level to the bulk's HSE06 band edges through the electrostatic potential in that middle, with spin–orbit coupling in the valence edge. It and the interface energy are means of the cell's two interfaces. The interface energy is against the bulk semiconductor and the strained contact, whose strain energy is the learned potential's, at the chemical potentials given, which are in the middle of any range that is left free, and against the pure element for any added atoms. That with no reservoir has each cell at the potentials that favour it least, of those that the two crystals allow. A relaxation has settled once its forces are under 0.12 eV/Å and the next step promises under 0.03 eV, or once they are under 0.35 eV/Å and two steps have gained under 0.03 eV.", "check_against_measurements": {"summary": "This method failed its comparison with measurements on such contacts. Against published electron barriers of 13 contacts on GaN and AlN, it was 1.16 eV off (root mean square), though studies of n-type and p-type layers differ by more than that among themselves. Within one study, the difference between two contacts was 1.00 eV off, which is worse than the 0.42 eV of predicting none. AlGaN₂, BN, most compounds and interface energies are unchecked. That comparison came before the search was made to favour stoichiometric faces, and a rerun of most of its cases was still worse than predicting none. The calculated gaps of GaN and AlN are 3.15 and 5.61 eV, against a measured 3.43 (Liu et al., MRS Proceedings) and 6.02 (Physical Review B 82, 075208, 2010). So these values are this method's, and aren't known to be a real contact's.", "properties": {}}, "notes": ["with one cell, the barrier is that of the arrangement found, and another search could give a different one", "every interface is clean and at 0 K; the search lets the outer 3 to 4 Å of each crystal mix, which for a reactive metal can take up most or all of the contact, as that may be only 11 Å thick", "the search is short and can miss the lowest arrangement, and the barriers have no image lowering or band bending", "the k-mesh is shifted to leave out the zone's centre, so states at a band's very edge aren't sampled; a negative barrier means that the Fermi level lies in the band, and its size is rough", "VASP supplied the band edges' small steps from the k-mesh to the true extrema, and the spin–orbit shift", "in choosing the cells, any more or less N than a stoichiometric face has was priced at whichever end of the semiconductor's range of chemical potentials favours it least"], "electron_barrier_eV": 1.13, "hole_barrier_eV": 2.02, "hse06_band_gap_eV": 3.15, "interface_energy_J_per_m2": 1.48, "interface_energy_with_no_reservoir_J_per_m2": 1.55, "values_are": "means over the cells", "cells_without_a_result": 0, "barrier_standard_error_eV": 0.27, "barrier_standard_error_is": "from the 0.27 eV by which such a contact's cells usually scatter", "chemical_potentials_against_the_elements_eV": {"Ga": -0.65, "N": -0.65, "Be": -0.58, "Pd": -0.58}, "cells": [{"contact_face": "(210)", "contact_strains_percent": [-0.6, -5.8], "area_angstrom2": 66.2, "formula": "Be37Ga63N63Pd36", "electron_barrier_eV": 1.13, "hole_barrier_eV": 2.02, "interface_energy_J_per_m2": 1.48, "k_mesh": [4, 4, 1], "largest_force_eV_per_angstrom": 0.078, "relaxation_settled": true, "thickest_mixed_layer_angstrom": 0.6, "contact_atoms": 73, "contact_atoms_over_3.6_angstrom_from_the_semiconductors": 47, "structure_from_the_learned_potential": {"lattice_angstrom": [[3.188, 5.194, 0.0], [-9.565, 5.194, 0.0], [-0.415, 2.133, 34.645]], "species": ["Pd", "Pd", "Pd", "Pd", "Be", "Be", "Be", "Be", "Pd", "Pd", "Pd", "Be", "Be", "Pd", "Pd", "Pd", "Pd", "Pd", "Be", "Be", "Be", "Be", "Ga", "Ga", "N", "Ga", "N", "N", "Ga", "N", "N", "Ga", "N", "N", "Ga", "Ga", "N", "Ga", "Ga", "N", "Ga", "Ga", "N", "Ga", "N", "N", "N", "N", "N", "N", "Ga", "Ga", "Ga", "Ga", "Ga", "N", "Ga", "N", "Ga", "N", "Ga", "N", "Ga", "N", "Ga", "N", "Ga", "N", "Ga", "N", "Ga", "N", "Ga", "N", "Ga", "N", "Ga", "N", "Ga", "N", "Ga", "N", "Ga", "N", "Ga", "N", "Ga", "N", "Ga", "N", "Ga", "N", "Ga", "N", "Ga", "N", "Ga", "N", "Ga", "N", "Ga", "N", "Ga", "N", "Ga", "N", "Ga", "N", "Ga", "N", "Ga", "N", "Ga", "N", "Ga", "N", "Ga", "N", "Ga", "Ga", "Ga", "Ga", "N", "N", "N", "N", "N", "Ga", "N", "Ga", "Ga", "N", "Ga", "N", "Ga", "N", "Ga", "N", "N", "Ga", "N", "Ga", "Be", "N", "N", "Ga", "Ga", "N", "Ga", "Be", "Be", "Be", "Pd", "Pd", "Pd", "Pd", "Be", "Be", "Be", "Pd", "Pd", "Pd", "Pd", "Be", "Be", "Be", "Be", "Pd", "Pd", "Pd", "Pd", "Be", "Be", "Be", "Be", "Pd", "Pd", "Pd", "Pd", "Be", "Be", "Be", "Be", "Pd", "Pd", "Pd", "Pd", "Be", "Be", "Be", "Be", "Pd", "Pd", "Pd", "Pd", "Be", "Be", "Be", "Be"], "cartesian_positions_angstrom": [[-5.258, 9.695, -14.88], [-2.831, 8.454, -14.858], [-0.483, 7.149, -14.847], [1.88, 5.812, -14.84], [-6.104, 5.531, -14.193], [0.878, 1.588, -14.181], [-3.83, 4.405, -14.086], [-1.509, 2.973, -14.054], [-6.496, 7.695, -13.399], [0.589, 3.769, -13.392], [-4.024, 6.649, -13.214], [-6.749, 9.828, -12.918], [0.498, 5.999, -12.822], [-1.646, 5.472, -12.818], [-3.098, 3.036, -12.422], [-7.843, 5.51, -12.442], [-5.476, 4.364, -12.403], [-0.668, 1.536, -12.233], [-4.832, 8.389, -11.708], [-1.948, 7.445, -11.592], [-1.07, 3.628, -11.59], [1.575, 2.606, -11.56], [1.641, 5.217, -10.196], [-4.824, 5.136, -10.152], [-4.838, 3.096, -10.174], [-1.617, 5.326, -10.128], [-4.805, 8.433, -10.093], [1.614, 3.248, -10.085], [-7.983, 5.212, -10.037], [-1.533, 3.351, -10.059], [0.042, 5.863, -9.241], [-3.146, 2.611, -9.251], [-3.26, 5.812, -9.218], [-6.36, 5.824, -9.169], [-6.374, 7.781, -9.178], [-3.254, 7.767, -9.168], [-0.01, 0.658, -9.148], [0.021, 2.612, -9.158], [0.013, 5.203, -7.377], [-3.193, 3.225, -7.396], [-3.199, 5.173, -7.353], [-6.374, 5.182, -7.322], [-3.194, 8.419, -7.354], [-6.386, 10.376, -7.319], [-6.375, 8.42, -7.343], [0.009, 3.249, -7.336], [-1.596, 5.827, -6.468], [-7.971, 5.83, -6.43], [-4.778, 5.826, -6.431], [1.587, 5.842, -6.434], [-1.588, 7.782, -6.448], [-1.596, 2.605, -6.439], [-7.97, 7.788, -6.42], [-4.786, 7.783, -6.418], [-1.593, 5.197, -4.604], [-1.597, 3.241, -4.606], [1.591, 5.197, -4.591], [1.595, 3.241, -4.595], [-4.78, 5.188, -4.587], [-4.782, 3.231, -4.613], [-7.971, 5.193, -4.585], [-4.782, 8.432, -4.596], [-3.188, 2.599, -3.682], [0.0, 5.836, -3.682], [0.0, 2.599, -3.682], [0.0, 0.642, -3.682], [-3.188, 7.792, -3.682], [-3.188, 5.836, -3.682], [-6.377, 7.792, -3.682], [-6.377, 5.836, -3.682], [0.0, 5.196, -1.841], [0.0, 3.239, -1.841], [0.0, 0.002, -1.841], [-6.377, 8.433, -1.841], [-3.188, 5.196, -1.841], [-3.188, 3.239, -1.841], [-6.377, 5.196, -1.841], [-3.188, 8.433, -1.841], [-1.594, 2.599, -0.92], [1.594, 5.836, -0.92], [1.594, 2.599, -0.92], [-7.971, 5.836, -0.92], [-4.783, 2.599, -0.92], [-1.594, 5.836, -0.92], [-4.783, 7.792, -0.92], [-4.783, 5.836, -0.92], [1.594, 5.196, 0.92], [1.594, 3.239, 0.92], [-7.971, 5.196, 0.92], [-4.783, 8.433, 0.92], [-1.594, 5.196, 0.92], [-1.594, 3.239, 0.92], [-4.783, 5.196, 0.92], [-4.783, 3.239, 0.92], [0.0, 2.599, 1.841], [0.0, 0.642, 1.841], [-6.377, 7.792, 1.841], [-6.377, 5.836, 1.841], [-3.188, 2.599, 1.841], [0.0, 5.836, 1.841], [-3.188, 7.792, 1.841], [-3.188, 5.836, 1.841], [0.0, 0.002, 3.682], [-6.377, 8.433, 3.682], [-6.377, 5.196, 3.682], [-3.188, 8.433, 3.682], [0.0, 5.196, 3.682], [0.0, 3.239, 3.682], [-3.188, 5.196, 3.682], [-3.188, 3.239, 3.682], [1.591, 2.605, 4.586], [-7.974, 5.843, 4.583], [-4.778, 7.789, 4.588], [-4.774, 5.833, 4.606], [-1.599, 2.599, 4.592], [1.588, 5.838, 4.61], [-4.778, 2.598, 4.598], [-1.593, 5.834, 4.615], [-7.982, 5.202, 6.405], [-4.762, 5.192, 6.438], [-1.586, 5.191, 6.449], [1.584, 5.214, 6.452], [1.58, 3.259, 6.426], [-1.617, 3.239, 6.434], [-4.762, 8.432, 6.433], [-4.771, 3.236, 6.451], [-6.38, 5.853, 7.286], [-6.38, 7.811, 7.299], [0.002, 0.664, 7.337], [-0.015, 2.619, 7.325], [-3.169, 7.769, 7.347], [-3.16, 5.814, 7.406], [-3.193, 2.598, 7.384], [-0.021, 5.835, 7.422], [-6.412, 5.175, 9.078], [-6.382, 8.509, 9.127], [0.001, 0.075, 9.2], [-0.131, 3.264, 9.194], [-3.16, 8.426, 9.198], [-3.12, 5.139, 9.262], [-3.099, 3.185, 9.277], [-0.009, 5.221, 9.292], [-1.591, 2.523, 9.7], [-4.814, 5.78, 9.952], [-7.933, 5.924, 9.998], [1.534, 2.703, 9.988], [-4.799, 7.768, 9.996], [1.622, 6.066, 10.036], [-1.546, 7.785, 10.214], [-4.967, 5.26, 11.459], [-7.588, 6.104, 11.536], [1.643, 5.83, 11.63], [-2.674, 6.12, 11.849], [-0.449, 4.631, 11.991], [1.971, 3.523, 12.296], [-5.26, 7.365, 12.344], [-3.152, 8.221, 12.674], [-0.628, 6.751, 12.709], [-5.446, 9.506, 12.825], [-4.132, 3.844, 13.028], [0.582, 1.271, 13.322], [-1.761, 2.511, 13.296], [-6.511, 5.196, 13.351], [-1.955, 4.769, 13.817], [-4.208, 6.029, 13.887], [0.354, 3.502, 13.967], [-6.887, 7.415, 14.087], [-2.151, 7.032, 14.609], [0.211, 5.69, 14.653], [2.617, 4.468, 14.789], [-4.523, 8.347, 14.786], [-8.012, 5.399, 15.278], [-0.877, 1.506, 15.299], [-3.194, 2.769, 15.19], [-5.536, 4.059, 15.229], [1.301, 2.408, 15.994], [-1.081, 3.708, 15.96], [-3.447, 4.983, 15.871], [-5.84, 6.281, 15.932], [-6.087, 8.518, 16.621], [1.072, 4.636, 16.648], [-1.295, 5.941, 16.572], [-3.637, 7.193, 16.61], [0.068, 0.36, 17.286], [-2.335, 1.664, 17.248], [-4.705, 2.969, 17.24], [-7.09, 4.259, 17.275], [-7.301, 6.484, 17.901], [-0.183, 2.604, 17.928], [-2.589, 3.925, 17.9], [-4.929, 5.198, 17.879], [2.003, 3.526, 18.588], [-0.428, 4.842, 18.574], [-2.776, 6.168, 18.607], [-5.144, 7.43, 18.535], [-5.349, 9.594, 19.32], [1.733, 5.719, 19.297], [-0.712, 7.069, 19.321], [-3.036, 8.348, 19.377]]}, "structure_relaxed_in_r2scan": {"lattice_angstrom": [[3.188, 5.194, 0.0], [-9.565, 5.194, 0.0], [-0.376, 2.177, 34.63]], "species": ["Pd", "Pd", "Pd", "Pd", "Be", "Be", "Be", "Be", "Pd", "Pd", "Pd", "Be", "Be", "Pd", "Pd", "Pd", "Pd", "Pd", "Be", "Be", "Be", "Be", "Ga", "Ga", "N", "Ga", "N", "N", "Ga", "N", "N", "Ga", "N", "N", "Ga", "Ga", "N", "Ga", "Ga", "N", "Ga", "Ga", "N", "Ga", "N", "N", "N", "N", "N", "N", "Ga", "Ga", "Ga", "Ga", "Ga", "N", "Ga", "N", "Ga", "N", "Ga", "N", "Ga", "N", "Ga", "N", "Ga", "N", "Ga", "N", "Ga", "N", "Ga", "N", "Ga", "N", "Ga", "N", "Ga", "N", "Ga", "N", "Ga", "N", "Ga", "N", "Ga", "N", "Ga", "N", "Ga", "N", "Ga", "N", "Ga", "N", "Ga", "N", "Ga", "N", "Ga", "N", "Ga", "N", "Ga", "N", "Ga", "N", "Ga", "N", "Ga", "N", "Ga", "N", "Ga", "N", "Ga", "N", "Ga", "Ga", "Ga", "Ga", "N", "N", "N", "N", "N", "Ga", "N", "Ga", "Ga", "N", "Ga", "N", "Ga", "N", "Ga", "N", "N", "Ga", "N", "Ga", "Be", "N", "N", "Ga", "Ga", "N", "Ga", "Be", "Be", "Be", "Pd", "Pd", "Pd", "Pd", "Be", "Be", "Be", "Pd", "Pd", "Pd", "Pd", "Be", "Be", "Be", "Be", "Pd", "Pd", "Pd", "Pd", "Be", "Be", "Be", "Be", "Pd", "Pd", "Pd", "Pd", "Be", "Be", "Be", "Be", "Pd", "Pd", "Pd", "Pd", "Be", "Be", "Be", "Be", "Pd", "Pd", "Pd", "Pd", "Be", "Be", "Be", "Be"], "cartesian_positions_angstrom": [[-5.278, 9.669, -14.884], [-2.862, 8.419, -14.843], [-0.496, 7.139, -14.846], [1.853, 5.776, -14.885], [-6.09, 5.49, -14.185], [0.838, 1.582, -14.204], [-3.835, 4.389, -14.091], [-1.512, 2.943, -14.043], [-6.518, 7.66, -13.417], [0.586, 3.748, -13.39], [-4.046, 6.607, -13.18], [-6.752, 9.796, -12.908], [0.48, 5.993, -12.858], [-1.65, 5.439, -12.789], [-3.106, 3.015, -12.432], [-7.853, 5.496, -12.464], [-5.467, 4.331, -12.398], [-0.67, 1.505, -12.266], [-4.864, 8.343, -11.718], [-1.935, 7.41, -11.58], [-1.122, 3.579, -11.556], [1.543, 2.594, -11.554], [1.664, 5.25, -10.204], [-4.816, 5.171, -10.177], [-4.836, 3.11, -10.191], [-1.596, 5.353, -10.146], [-4.806, 8.443, -10.104], [1.616, 3.266, -10.094], [-7.988, 5.229, -10.057], [-1.533, 3.376, -10.018], [0.057, 5.883, -9.231], [-3.147, 2.632, -9.243], [-3.249, 5.826, -9.214], [-6.36, 5.836, -9.174], [-6.377, 7.797, -9.181], [-3.253, 7.785, -9.18], [0.004, 0.676, -9.124], [0.029, 2.63, -9.15], [0.019, 5.215, -7.382], [-3.195, 3.239, -7.382], [-3.196, 5.186, -7.363], [-6.371, 5.194, -7.336], [-3.192, 8.431, -7.355], [-6.382, 10.39, -7.317], [-6.372, 8.433, -7.338], [0.015, 3.264, -7.322], [-1.593, 5.835, -6.466], [-7.964, 5.838, -6.424], [-4.776, 5.834, -6.431], [1.59, 5.851, -6.425], [-1.59, 7.788, -6.45], [-1.594, 2.612, -6.441], [-7.965, 7.794, -6.419], [-4.783, 7.789, -6.424], [-1.593, 5.2, -4.608], [-1.597, 3.244, -4.601], [1.591, 5.199, -4.593], [1.596, 3.243, -4.588], [-4.781, 5.191, -4.593], [-4.783, 3.234, -4.607], [-7.97, 5.194, -4.588], [-4.781, 8.434, -4.594], [-3.188, 2.599, -3.682], [0.0, 5.836, -3.682], [0.0, 2.599, -3.682], [0.0, 0.642, -3.682], [-3.188, 7.792, -3.682], [-3.188, 5.836, -3.682], [-6.377, 7.792, -3.682], [-6.377, 5.836, -3.682], [0.0, 5.196, -1.841], [0.0, 3.239, -1.841], [0.0, 0.002, -1.841], [-6.377, 8.433, -1.841], [-3.188, 5.196, -1.841], [-3.188, 3.239, -1.841], [-6.377, 5.196, -1.841], [-3.188, 8.433, -1.841], [-1.594, 2.599, -0.92], [1.594, 5.836, -0.92], [1.594, 2.599, -0.92], [-7.971, 5.836, -0.92], [-4.783, 2.599, -0.92], [-1.594, 5.836, -0.92], [-4.783, 7.792, -0.92], [-4.783, 5.836, -0.92], [1.594, 5.196, 0.92], [1.594, 3.239, 0.92], [-7.971, 5.196, 0.92], [-4.783, 8.433, 0.92], [-1.594, 5.196, 0.92], [-1.594, 3.239, 0.92], [-4.783, 5.196, 0.92], [-4.783, 3.239, 0.92], [0.0, 2.599, 1.841], [0.0, 0.642, 1.841], [-6.377, 7.792, 1.841], [-6.377, 5.836, 1.841], [-3.188, 2.599, 1.841], [0.0, 5.836, 1.841], [-3.188, 7.792, 1.841], [-3.188, 5.836, 1.841], [0.0, 0.002, 3.682], [-6.377, 8.433, 3.682], [-6.377, 5.196, 3.682], [-3.188, 8.433, 3.682], [0.0, 5.196, 3.682], [0.0, 3.239, 3.682], [-3.188, 5.196, 3.682], [-3.188, 3.239, 3.682], [1.59, 2.604, 4.591], [-7.976, 5.843, 4.579], [-4.778, 7.79, 4.596], [-4.774, 5.834, 4.601], [-1.599, 2.598, 4.595], [1.588, 5.838, 4.606], [-4.78, 2.6, 4.604], [-1.591, 5.838, 4.604], [-7.986, 5.201, 6.407], [-4.765, 5.196, 6.442], [-1.586, 5.191, 6.44], [1.587, 5.215, 6.454], [1.577, 3.261, 6.427], [-1.616, 3.239, 6.432], [-4.764, 8.434, 6.437], [-4.778, 3.241, 6.452], [-6.387, 5.858, 7.274], [-6.383, 7.814, 7.314], [0.001, 0.669, 7.338], [-0.016, 2.621, 7.334], [-3.171, 7.774, 7.373], [-3.155, 5.82, 7.384], [-3.199, 2.602, 7.386], [-0.021, 5.838, 7.404], [-6.422, 5.178, 9.072], [-6.394, 8.509, 9.127], [0.0, 0.072, 9.206], [-0.137, 3.263, 9.202], [-3.165, 8.429, 9.214], [-3.116, 5.144, 9.241], [-3.098, 3.187, 9.261], [-0.004, 5.223, 9.276], [-1.603, 2.52, 9.699], [-4.814, 5.785, 9.902], [-7.936, 5.922, 10.008], [1.532, 2.704, 10.021], [-4.806, 7.778, 10.044], [1.611, 6.054, 10.045], [-1.532, 7.907, 10.307], [-4.924, 5.312, 11.416], [-7.589, 6.096, 11.546], [1.646, 5.885, 11.653], [-2.63, 6.096, 11.803], [-0.427, 4.591, 12.02], [1.973, 3.505, 12.327], [-5.292, 7.342, 12.38], [-3.225, 8.201, 12.663], [-0.598, 6.707, 12.688], [-5.417, 9.486, 12.847], [-4.19, 3.761, 12.876], [0.594, 1.262, 13.337], [-1.764, 2.501, 13.283], [-6.506, 5.178, 13.38], [-2.031, 4.738, 13.799], [-4.171, 5.954, 13.8], [0.359, 3.479, 13.993], [-6.879, 7.389, 14.12], [-2.159, 7.004, 14.589], [0.216, 5.676, 14.646], [2.623, 4.456, 14.8], [-4.519, 8.326, 14.803], [-7.981, 5.372, 15.288], [-0.868, 1.494, 15.287], [-3.222, 2.774, 15.141], [-5.556, 4.036, 15.233], [1.308, 2.393, 15.995], [-1.087, 3.7, 15.943], [-3.463, 4.961, 15.824], [-5.819, 6.276, 15.934], [-6.081, 8.522, 16.628], [1.077, 4.628, 16.649], [-1.317, 5.939, 16.537], [-3.6, 7.166, 16.604], [0.076, 0.364, 17.293], [-2.336, 1.661, 17.206], [-4.686, 2.97, 17.232], [-7.072, 4.259, 17.273], [-7.268, 6.476, 17.889], [-0.171, 2.622, 17.916], [-2.584, 3.947, 17.874], [-4.93, 5.202, 17.893], [2.013, 3.527, 18.574], [-0.419, 4.871, 18.557], [-2.756, 6.177, 18.585], [-5.122, 7.436, 18.519], [-5.334, 9.598, 19.333], [1.736, 5.721, 19.306], [-0.742, 7.087, 19.378], [-2.996, 8.344, 19.41]]}}], "notes_on_the_results": {"notes": ["the search could add or remove atoms at the chemical potentials given, as if from a reservoir, and the interface energy includes what that gained; had the two crystals been their only source, with pure elements left over, the same cells would give 1.55 J/m², or less if those elements reacted in turn"]}, "run_times": ["structure search with the learned potential PET-MAD (199 atoms): 1,111 s on 16 vCPUs (AMD EPYC).", "r²SCAN relaxation in our DFT code (199 atoms): 353 s on 16 vCPUs (Intel Xeon).", "r²SCAN single point in our DFT code (199 atoms): 2,160 s on 16 vCPUs (Intel Xeon)."]}